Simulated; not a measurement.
{"formula": "MgMn3Br8", "space_group": "R-3m", "property": "band gap", "method": {"name": "HSE06, without phonons or spin–orbit coupling", "program": "dft"}, "notes": ["Whether the gap is direct is judged in the zone of the magnetic cell, which is twice as large as the crystal's primitive cell and folds its bands.", "Excitations within a partly filled d shell can absorb light far below this gap.", "The remaining notes are on the crystal's structure and ground state.", "r²SCAN+U+rVV10 can choose the wrong magnetic order, or give one to a crystal that really has none."], "structure": {"cell": {"a": 7.707, "c": 18.805}, "sites": [["Mg", "3a", 0, 0, 0], ["Mn", "9e", 0.5, 0, 0], ["Br", "6c", 0, 0, 0.2526], ["Br", "18h", 0.1655, 0.8345, 0.0803]], "relaxed_in": "r²SCAN+U+rVV10 (U = 1.7 eV on Mn)", "starting_structure": "a calculated one from the Alexandria database"}, "values": {"band_gap_eV": 4.29, "gap_type": "direct", "least_direct_gap_eV": 4.29, "sizes_of_the_largest_moments_within_atomic_spheres_μB": {"Mn": 4.57}}, "ground_state": {"method": "r²SCAN+U+rVV10", "program": "dft", "energy_above_hull_meV_per_atom": 0, "band_gap_eV": 3.67, "magnetic_order": "antiferromagnetic"}, "notes_on_the_results": {"on_the_method": {"known_error": "We have no test on such salts of divalent manganese, and in our tests on ten ionic halides without moments, to which it gave 4 to 6 eV, HSE06 was 1.1 to 2.6 eV narrower than the measured band gap."}}, "run_times": {"this_property": ["HSE06 single point with band energies (24 atoms, 16 k-points, bands at 2 k-points, spin-polarised): 1.9 min on 16 vCPUs (Intel Xeon)."]}}